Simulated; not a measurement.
{"formula": "Al2CS", "space_group": "P-4m2", "property": "band gap", "method": {"name": "HSE06, without phonons or spin–orbit coupling, but for the values that name the coupling", "program": "dft", "known_error": "In our tests on 150 semiconductors to which it gave 1 to 4 eV, HSE06 missed the measured gap by 0.3 eV on average, and was up to about 1 eV too narrow in ionic ones."}, "caution": "The crystal's structure or ground state is in some doubt; see the notes after the results.", "structure": {"cell": {"a": 3.443, "c": 5.131}, "sites": [["Al", "2g", 0, 0.5, 0.1885], ["C", "1a", 0, 0, 0], ["S", "1c", 0.5, 0.5, 0.5]], "relaxed_in": "r²SCAN", "starting_structure": "a calculated one from the Open Quantum Materials Database"}, "values": {"band_gap_eV": 1.18, "gap_type": "indirect", "valence_top_at": "Γ", "conduction_bottom_at": "M", "least_direct_gap_eV": 2.26, "least_direct_gap_at": "M", "band_gap_with_spin_orbit_eV": 1.18}, "ground_state": {"method": "r²SCAN", "program": "dft", "energy_above_hull_meV_per_atom": 48, "band_gap_eV": 0.8, "magnetic_order": "none"}, "notes_on_the_results": {"notes": ["Spin–orbit coupling doesn't change the gap in r²SCAN on this structure, and so is taken not to change HSE06's.", "The remaining notes are on the crystal's structure and ground state.", "The crystal lies 48 meV per atom above another structure of this formula, one from OQMD in space group I-42d."]}, "run_times": {"this_property": ["HSE06 single point with band energies (4 atoms, 256 k-points, bands at 1 k-point): 7 s on 16 vCPUs (AMD EPYC).", "r²SCAN+SOC single point with band energies (4 atoms, 256 k-points, with a search for the band edges over many further k-points): 13 s on 4 vCPUs (AMD EPYC).", "Together these used 2.7 vCPU-minutes.", "Of these, the runs added for a study of the band edges with spin–orbit coupling (methods run: r²SCAN+SOC) used 52 vCPU-seconds.", "A calculation may also rest on runs that weren't added for it."]}}